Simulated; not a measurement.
{"formula": "Y2RuRh", "space_group": "P4/mmm", "property": "electric field gradients and quadrupole couplings", "method": {"name": "r²SCAN", "program": "dft", "known_error": "In our tests on 74 crystals, 83 quadrupole couplings of various elements lay typically 10% from the measured ones, and within 25% four times in five, though small ones can be far off."}, "notes": ["The gradients are for atoms at rest. Vzz is the tensor's principal value of largest size. A coupling is the size of eQVzz/h, for the isotope's tabulated quadrupole moment Q (Stone, IAEA, INDC(NDS)-0833, 2021)."], "caution": "Some of these results are doubtful; see the notes after them.", "values": {"sites": {"Y": {"Vzz_1e21_V_per_m2": 0.24, "asymmetry": 0.0}, "Ru": {"Vzz_1e21_V_per_m2": 1.97, "asymmetry": 0.0, "Vzz_axis": "along c", "isotope": "101Ru", "quadrupole_coupling_size_MHz": 21.9, "highest_NQR_line_MHz": 6.58}, "Rh": {"Vzz_1e21_V_per_m2": -1.77, "asymmetry": 0.0}}}, "structure": {"cell": {"a": 3.408, "c": 6.781}, "sites": [["Y", "2g", 0, 0, 0.2467], ["Ru", "1c", 0.5, 0.5, 0], ["Rh", "1d", 0.5, 0.5, 0.5]], "relaxed_in": "r²SCAN", "starting_structure": "a calculated one from the Open Quantum Materials Database"}, "ground_state": {"method": "r²SCAN", "program": "dft", "energy_above_hull_meV_per_atom": 3, "magnetic_order": "none"}, "notes_on_the_results": {"notes": ["By Löwdin's projections, Ru's d orbitals hold 7.57 electrons, and dxy + dx²−y² − (dxz + dyz)/2 − dz² is −0.02, with z along the axis of Vzz. These counts move charge from anions to cations, so they compare only between sites with like neighbours, and to about 0.03 electron. A positive imbalance makes Vzz more positive, but uneven p orbitals, which aren't counted, often outweigh it.", "At Y and Rh, a coarser mesh of k-points may change the gradient by up to a quarter, or by 0.04 × 10²¹ V/m² where it is small."]}, "run_times": {"this_property": ["r²SCAN single point with electric field gradients (4 atoms, 12,672 k-points): 15 s on 16 vCPUs (AMD EPYC).", "r²SCAN single point with electric field gradients (4 atoms, 5,054 k-points): 19 s on 4 vCPUs (AMD EPYC).", "r²SCAN single point (4 atoms, 2,700 k-points): 19 s on 4 vCPUs (AMD EPYC).", "Together these used 6.5 vCPU-minutes."]}}